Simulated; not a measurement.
{"formula": "La4CoPd", "space_group": "C2/c", "property": "magnetic ordering temperature, exchange couplings and magnons", "method": {"name": "r²SCAN linear response, with a classical Monte Carlo", "program": "The DFT code and UppASD 6.0.2"}, "notes": ["The spins are turned slightly, with all the electrons free to relax, and the energy is mapped on E = −Σ J e·e over pairs of unit vectors, so a positive J favours parallel spins.", "The response is on a k-mesh of 245 points, with 132 empty bands and a smearing of 0.1 eV.", "The model leaves out anisotropy, which can hold a collinear order against a small gain.", "The Curie–Weiss temperature is much rougher than an ordering temperature, and can have the wrong sign where couplings compete.", "A coupling's neighbours are the number of such pairs that an atom of its first site has, on average.", "An element's sites are numbered as they come in the structure.", "The remaining notes are on the crystal's structure and ground state.", "r²SCAN puts the magnetic metals Cr, Fe and Co too low in energy beside many of their compounds, so one that has been made can seem unstable, most of all where that element is among its competing phases."], "caution": "Some of these results are doubtful; see the notes after them.", "values": {"curie_temperature_K": null, "mean_field_temperature_K": null, "curie_weiss_temperature_K": 2.3, "model_keeps_the_order": false, "magnon_bandwidth_meV": null, "mean_spins_with_what_they_induce_μB": {"La1": 0.1, "Co": 0.04}, "chief_couplings": [{"pair": "La1–Co", "distance_Å": 2.71, "neighbours": 1, "J_meV": -0.13}, {"pair": "La1–Co", "distance_Å": 4.45, "neighbours": 1, "J_meV": 0.06}, {"pair": "La1–La1", "distance_Å": 3.65, "neighbours": 1, "J_meV": 0.04}, {"pair": "La1–La1", "distance_Å": 3.83, "neighbours": 2, "J_meV": 0.1}, {"pair": "La1–La1", "distance_Å": 4.01, "neighbours": 1, "J_meV": 0.1}, {"pair": "La1–La1", "distance_Å": 4.04, "neighbours": 1, "J_meV": 0.12}, {"pair": "La1–La1", "distance_Å": 7.01, "neighbours": 2, "J_meV": -0.01}]}, "structure": {"cell": {"a": 9.131, "b": 14.97, "c": 6.886, "beta": 129.4}, "sites": [["La", "8f", 0.1793, 0.2039, 0.1747], ["La", "8f", 0.2526, 0.4534, 0.2769], ["Co", "4e", 0, 0.0824, 0.25], ["Pd", "4e", 0, 0.611, 0.25]], "relaxed_in": "r²SCAN", "starting_structure": "a calculated one from the Alexandria database"}, "ground_state": {"method": "r²SCAN", "program": "dft", "energy_above_hull_meV_per_atom": 77, "magnetic_order": "ferromagnetic", "kind_of_order_is_decided_in_this_method": false}, "notes_on_the_results": {"notes": ["No d or f shell in it has a moment of over 0.25 μB, so the model takes the atoms with the largest moments for its spins. Such moments needn't act as rigid spins, so its temperatures may be far off.", "In this calculation it is a metal.", "All of one atom's couplings add up to: La1 +0.65, Co +0.14 meV. The model fades them out between 7 and 14 Å, and each sum is of the faded ones, though the chief couplings are given whole. Couplings that aren't listed change these sums markedly.", "Cooled in UppASD, the model ends in a spiral with a period of about 22 Å, 0.02 meV per spin below this order. That gain is 8.4% of the cooled state's energy. In that state the La1–Co pairs at 2.71 Å that are parallel in this order have a mean cosine of −0.38, and the La1–Co pairs at 4.45 Å that are parallel in this order have a mean cosine of +0.21.", "In a classical Monte Carlo (UppASD) the cooled state orders at 2.0 K, against 2.7 K in mean field. Since that state isn't the collinear order that was calculated, neither of its temperatures is given as a value. Couplings from small turns may not hold so far from the calculated order, so they suggest only that turning some spins would lower it. Moments this small change their size as they turn, which the model leaves out, so the temperatures may be wrong by a factor of two or more.", "The remaining notes are on the crystal's structure and ground state.", "DFT often gives a metal weak moments that the real one lacks, so this one's may not be real."]}, "run_times": {"this_property": ["r²SCAN single point (12 atoms, 45 k-points, spin-polarised, light settings): 64 s on 4 vCPUs (Intel Xeon).", "r²SCAN single point with exchange couplings (12 atoms, 245 k-points, spin-polarised): 3.4 h on 16 vCPUs (Intel Xeon).", "UppASD, classical Heisenberg Monte Carlo temperature scan with the model's ground state (6 spins and 570 couplings per cell, supercells of some thousands of spins): 66 s on 16 vCPUs (Intel Xeon).", "Together these used 55 vCPU-hours."]}}